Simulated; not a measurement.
{"formula": "Ca2Pt4AuGa3", "space_group": "P-4m2", "property": "Bader charges", "method": {"name": "r²SCAN, with Bader's analysis of the density", "program": "our DFT code", "known_error": "In our tests on over 100 crystals, our DFT code's and VASP's mean charges of an element differed by 0.01 e in the median, and by about 0.3 e at most, in perchlorates, where our DFT code's match a calculation with all the electrons."}, "notes": ["Sites are numbered by element in the order of the structure's list, and are given only where an element's atoms differ by 0.05 e or more.", "A Bader charge is not an oxidation state: in a salt it's usually smaller, and in an alloy it also counts how the atoms share the space.", "Our own script averages the atoms' charges, and gives any maximum of the density on a bond between two like atoms of a non-metal or metalloid to those atoms.", "Electrons between the atoms, as in an electride, count as an atom's unless the density has a maximum there.", "The values leave out spin–orbit coupling."], "structure": {"cell": {"a": 4.101, "c": 11.251}, "sites": [["Ca", "2g", 0, 0.5, 0.2554], ["Pt", "1a", 0, 0, 0], ["Pt", "1b", 0.5, 0.5, 0], ["Pt", "2g", 0, 0.5, 0.6557], ["Au", "1c", 0.5, 0.5, 0.5], ["Ga", "1d", 0, 0, 0.5], ["Ga", "2g", 0, 0.5, 0.8706]], "relaxed_in": "r²SCAN", "starting_structure": "a calculated one from the Alexandria database"}, "values": {"mean_charges_e": {"Ca": 1.47, "Pt": -1.02, "Au": -0.48, "Ga": 0.55}, "charges_of_unlike_sites_e": {"Pt1": -0.86, "Pt2": -0.86, "Pt3": -1.19}, "mean_basin_volumes_Å3": {"Ca": 13.4, "Pt": 24.4, "Au": 21.8, "Ga": 14.4}}, "ground_state": {"method": "r²SCAN", "program": "our DFT code", "energy_above_hull_meV_per_atom": 63, "magnetic_order": "none"}, "run_times": {"this_property": ["Our DFT code, r²SCAN single point with Bader charges (10 atoms, 432 k-points): 39 s on 4 vCPUs (AMD EPYC)."]}}